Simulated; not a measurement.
{"molecule": "Si(nPr)(OMe)", "what": "The cross section and rate for the ionisation of methoxo(propyl)silicon by electrons, with its polarisability, in the gas", "formula": "C4H10OSi", "ligands": {"nPr": "propyl", "OMe": "methoxo"}, "about": "Each species is calculated as one molecule in vacuum, in its lowest form found. Molecules are chosen to fill series, and some have never been made.", "series": ["The ions of Si(OMe)X, in the gas", "The ions of Si(nPr)(OMe)ₙ, in the gas"], "method": {"structure": "The lowest form found of the neutral, a singlet, from starts that the learned potential OrbMol-v2 proposed. It was relaxed in ωB97X-D3(BJ), in PySCF.", "cross_section": "The binary-encounter-Bethe (BEB) model of Kim and Rudd (Phys. Rev. A 50, 3954), a formula with no fitted constant, on the binding and kinetic energies of Hartree–Fock orbitals from PySCF 2.15.1. Those are in def2-TZVP. The level with the largest share (96%) of the orbital that ωB97X-D3(BJ)'s ion lacks is moved to ωB97M-V's vertical ionisation energy, as is any that lies above that, and the others keep Hartree–Fock's energies, which are often too deep. The rates depend strongly on those levels, so they're rougher than the peak. It's the total over all the ions that a collision gives, but leaves out excitation followed by autoionisation. Orbitals of like energies are listed together. Atoms beyond Ne have that basis uncontracted, and SBKJC core potentials, after Huo and Kim (Chem. Phys. Lett. 319, 576). Ionisation from those cores is left out.", "on_G₀W₀'s_levels": "The same sum, on ωB97X-D3(BJ)'s orbitals in that basis, with their binding energies from PySCF's G₀W₀ (density-fitted, by analytic continuation), and with no level moved. Each estimates a band of the photoelectron spectrum, without spin–orbit coupling, though beyond about 20 eV a real band often breaks up into satellites. Levels that DFT puts deeper than 40 eV only keep DFT's energies, and are marked so. A level's make-up is Löwdin's, in the free atoms' orbitals.", "dipole_and_polarisability": "ωB97M-V without its VV10 term, in PySCF, with all electrons in x2c-TZVPPall and diffuse functions. The polarisability is the electronic part alone, from the dipole in small static fields."}, "checks_against_measurements": ["On 13 measured peak cross sections of main-group molecules (etchants, CO2 and halides of Si, Ga, Ge and Sn), BEB on Hartree–Fock's levels is off by a mean of 1.54 Å² (20.6%), and it misses the limits that were set beforehand (20% in values, 50% in their differences, and 85% of those with the right sign). Its mean signed error is -9.8%, and its largest is 3.71 Å². Its differences between related molecules are 38% off, and 10 of the 11 that are clearly not zero have the right sign. On those 13, BEB on G₀W₀'s levels is off by 22.7%, and misses the limits too. On 7 more (alcohols, oxides of nitrogen and C2H2), which are too few to judge, the two are off by 12.5% and 20.6%, or 16.1% and 19.5% with a rough value for SiMe4.", "The rates, and the cross sections away from the peak, aren't checked.", "On 240 measured photoelectron bands up to 20 eV, of 50 small closed-shell molecules with no metal (matched in order), G₀W₀ is off by a mean of 0.24 eV (1.6%) and at most 1.0 eV, which passes the limit of 3% that was set beforehand. On 58 measured first bands of closed shells, many with heavy atoms, G₀W₀ is off by a mean of 0.15 eV (1.3%) and at most 0.5 eV, which passes the limit of 3% that was set beforehand. Radicals' aren't checked.", "On 16 measured polarisabilities (of hydrides, halides, three metallocenes and OsO4), ωB97M-V is off by a mean of 0.31 Å³ (3.6%), which passes the limit of 6% that was set beforehand, as do its trends. It had no case like this one, so this counts as unchecked."], "vertical_ionisation_energy_eV": {"ωB97M-V": 8.11, "PBE0-D3(BJ)": 7.93, "r²SCAN-D4": 7.81, "B2GP-PLYP-D3(BJ)": 8.01, "CCSD(T)": 8.19}, "Hartree–Fock_orbitals_[binding_eV,kinetic_eV,electrons]": [[8.4, 21.0, 2, "moved to the ionisation energy"], [12.2, 33.3, 2], [12.6, 46.0, 2], [13.0, 33.4, 4], [13.6, 35.0, 2], [14.0, 32.0, 2], [14.9, 27.3, 2], [16.2, 28.9, 4], [17.2, 33.9, 4], [18.9, 39.5, 2], [21.7, 32.4, 2], [24.9, 37.1, 2], [25.4, 38.2, 2], [28.5, 34.2, 2], [36.8, 69.1, 2], [305.5, 435.9, 8], [559.4, 794.4, 2]], "BEB_cross_section_Å²": {"10 eV": 0.539, "12 eV": 1.07, "15 eV": 2.48, "20 eV": 5.81, "30 eV": 10.8, "50 eV": 14.9, "70 eV": 15.8, "100 eV": 15.3, "200 eV": 12.1, "500 eV": 7.03, "1000 eV": 4.25}, "its_peak": {"eV": 73, "Å²": 15.8}, "BEB_rate_coefficient_for_Maxwellian_electrons_m³_per_s": {"kT = 2 eV": {"value": 6.3e-16, "with_the_methods'_highest_and_lowest_ionisation_energies": [6e-16, 7.6e-16]}, "kT = 3 eV": {"value": 4e-15, "with_the_methods'_highest_and_lowest_ionisation_energies": [3.9e-15, 4.5e-15]}, "kT = 5 eV": {"value": 2.3e-14, "with_the_methods'_highest_and_lowest_ionisation_energies": [2.2e-14, 2.4e-14]}, "kT = 10 eV": {"value": 1.1e-13, "with_the_methods'_highest_and_lowest_ionisation_energies": [1.1e-13, 1.1e-13]}}, "on_G₀W₀'s_levels": {"G₀W₀_levels_[binding_eV,kinetic_eV,electrons,make-up]": [[8.3, 24.0, 2, "41% Si 3p, 26% Si 3s"], [11.4, 39.6, 2, "35% C 2p, 28% H 1s"], [11.5, 47.8, 2, "54% O 2p, 21% H 1s"], [12.2, 32.9, 2, "55% C 2p, 33% H 1s"], [12.2, 37.0, 2, "62% C 2p, 22% H 1s"], [12.7, 32.1, 2, "45% C 2p, 33% H 1s"], [13.1, 31.6, 2, "49% C 2p, 22% H 1s"], [14.0, 27.9, 2, "67% C 2p, 21% H 1s"], [15.1, 32.6, 2, "56% C 2p, 25% H 1s"], [15.2, 26.9, 2, "65% C 2p, 26% H 1s"], [15.9, 32.0, 4, "49% C 2p, 24% O 2p"], [17.3, 38.6, 2, "38% O 2p, 29% C 2p"], [19.5, 33.1, 2, "33% H 1s, 32% C 2s"], [22.0, 38.1, 2, "46% C 2s, 31% H 1s"], [22.6, 39.5, 2, "40% C 2s, 28% H 1s"], [24.7, 34.9, 2, "63% C 2s, 25% H 1s"], [31.2, 69.2, 2, "66% O 2s"], [279.6, 435.5, 8, "99% C 1s", "DFT's"], [523.1, 793.8, 2, "100% O 1s", "DFT's"]], "BEB_cross_section_Å²": {"10 eV": 0.423, "12 eV": 0.987, "15 eV": 2.85, "20 eV": 6.75, "30 eV": 12.3, "50 eV": 16.7, "70 eV": 17.5, "100 eV": 16.8, "200 eV": 13.2, "500 eV": 7.66, "1000 eV": 4.62}, "its_peak": {"eV": 71, "Å²": 17.5}, "BEB_rate_coefficient_for_Maxwellian_electrons_m³_per_s": {"kT = 2 eV": 6.1e-16, "kT = 3 eV": 4.2e-15, "kT = 5 eV": 2.5e-14, "kT = 10 eV": 1.3e-13}, "agreement": "Its first level, at 8.30 eV, is 2% above ωB97M-V's vertical ionisation energy. Its peak is 11% above that on Hartree–Fock's levels, and its rate at kT = 3 eV is 7% above theirs."}, "in_ωB97M-V": {"dipole_moment_D": 0.74, "mean_polarisability_Å³": 13.1}, "atoms_in_ωB97X-D3(BJ)_Å": "Si 0.000 0.000 0.000; C 2.400 2.178 -1.214; C 1.269 2.653 -0.302; C -0.012 1.831 -0.484; H 2.104 2.229 -2.276; H 3.307 2.792 -1.091; H 2.676 1.134 -0.991; H 1.596 2.586 0.748; H 1.065 3.720 -0.500; H -0.836 2.248 0.134; H -0.384 1.901 -1.524; C 1.542 -1.075 1.940; O 1.159 0.060 1.181; H 0.971 -1.974 1.648; H 2.616 -1.271 1.790; H 1.368 -0.875 3.009", "run_times": ["ωB97X-D3(BJ) relaxations of a neutral species, with its vibrations, and its single points in four functionals and with spin–orbit coupling, and its ions at that structure, its Hartree–Fock orbitals and its dipole in small fields, in PySCF (16 atoms): 529 s on 8 vCPUs (AMD EPYC).", "a repeat of a neutral's Hartree–Fock orbitals, in PySCF (16 atoms): 12 s on 16 vCPUs (Intel Xeon).", "ωB97X-D3(BJ) single points of a neutral and its cation, with the neutral's Hartree–Fock orbitals and G0W0 levels, in PySCF (16 atoms): 96 s on 4 vCPUs (AMD EPYC)."]}